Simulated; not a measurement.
{"formula": "WO3", "space_group": "Pm", "property": "refractive index and optical absorption", "method": {"name": "r²SCAN by independent particles, moved to HSE06's gap, without excitons, local fields, phonons or spin–orbit coupling", "program": "dft", "known_error": "In our tests on 54 crystals with direct gaps over 1.2 eV, it missed the refractive index measured below the gap by 3% on average, while Abbe numbers were about a quarter too high, and absorption near the edge was often only half the measured."}, "notes": ["If p, d or f levels of W form a band edge, spin–orbit coupling mixes them, which can brighten a weak or forbidden transition, though not one that parity forbids, and can shrink the spread between polarisations.", "The onsets share the error of HSE06's gap. In our tests on 35 oxides of early transition metals to which it gave over 4 eV, HSE06's gap was always wider than the measured one, mostly an edge of absorption, by 1.0 eV on average.", "Coordinates of k are in the reciprocal axes of the conventional cell.", "The remaining notes are on the crystal's structure and ground state.", "In a wide-gap oxide of Ti, V, Nb, Ta, Mo or W, the gap in r²SCAN is typically 0 to 15% below the measured edge of absorption, by our tests.", "With spin–orbit coupling a gap in r²SCAN is usually too narrow, so it needn't be nearer the real one than the gap without."], "caution": "Some of these results are doubtful; see the notes after them.", "structure": {"cell": {"a": 7.648, "b": 7.25, "c": 8.109, "beta": 100.1}, "sites": [["W", "1a", 0, 0, 0], ["W", "1a", 0.4863, 0, 0.0336], ["W", "1b", 0.5998, 0.5, 0.6068], ["W", "2c", 0.2194, 0.2549, 0.6977], ["W", "2c", 0.8427, 0.2444, 0.3269], ["O", "1a", 0.2333, 0, 0.6457], ["O", "1a", 0.2919, 0, 0.1196], ["O", "1a", 0.7708, 0, 0.9365], ["O", "1a", 0.865, 0, 0.4137], ["O", "1b", 0.2127, 0.5, 0.7809], ["O", "1b", 0.7062, 0.5, 0.808], ["O", "1b", 0.8517, 0.5, 0.2741], ["O", "2c", 0.0515, 0.2924, 0.5176], ["O", "2c", 0.0731, 0.1794, 0.8594], ["O", "2c", 0.4074, 0.3259, 0.5945], ["O", "2c", 0.4257, 0.185, 0.8882], ["O", "2c", 0.6419, 0.18, 0.1864], ["O", "2c", 0.7104, 0.3208, 0.4971], ["O", "2c", 0.9911, 0.1818, 0.1766]], "relaxed_in": "r²SCAN", "starting_structure": "a calculated one from the Materials Project"}, "values": {"refractive_index_at_long_wavelengths": 2.15, "electronic_permittivity": 4.64, "refractive_index_at_589_nm": 2.25, "refractive_index_at_589_nm_by_polarisation": {"at 50° from c": 2.17, "at 40° from a": 2.27, "along b": 2.31}, "birefringence_at_long_wavelengths": 0.111, "birefringence_at_589_nm": 0.139, "abbe_number": 16, "onset_of_direct_absorption_at_1_per_μm_eV": 4.1, "onset_above_band_gap_eV": 0.06, "onset_of_direct_absorption_at_10_per_μm_eV": 4.38, "direct_absorption_at_589_nm_per_μm": 0, "efficiency_of_an_ideal_solar_cell_0.5_μm_thick_by_direct_absorption_percent": 0.0}, "measured": ["Measured on WO3 (P21/c): electronic permittivity 5 (300 K).", "Measured on WO3 (P21/c): refractive index 2.5 (single crystal, 298 K, mean of principal indices, modified Chaulnes method).", "Measured on WO3 (P21/c): refractive index 2.3.", "Measured on WO3 (P21/c): size of the birefringence 0.42 (single crystal, 298 K, maximum birefringence, modified Chaulnes method)."], "ground_state": {"method": "r²SCAN", "program": "dft", "energy_above_hull_meV_per_atom": 59, "magnetic_order": "none"}, "notes_on_the_results": {"notes": ["Every transition is moved up by 0.93 eV, which makes the least direct gap 4.07 eV, as in HSE06. The band gap in HSE06 is 4.04 eV, and without phonons nothing is absorbed between the two.", "The transition across r²SCAN's least direct gap, at a point near k = (0.25, 0.2, 0.25), is weak: its Kane energy 2|p|²/m is 0.05 eV, as a mean over polarisations. The first transition at that point whose mean Kane energy is 1 eV or more lies 0.67 eV higher.", "Some polarisation reaches 1 per μm at 4.07 eV, and at 4.20 eV all of them do, a spread of 0.13 eV. The first polarisation lies at 49° from a and the last at 36° from c, 88° apart.", "Up to 11 eV, the mean ε₂, smoothed by 0.1 eV, has a peak of 11 at 5.2 eV.", "Spin–orbit coupling, which is left out, narrows the least direct gap by 0.11 eV, and may move the onsets by as much.", "The remaining notes are on the crystal's structure and ground state.", "The crystal lies 59 meV per atom above another structure of this formula, a measured one (COD 2106293) in space group P-1."]}, "run_times": {"this_property": ["HSE06 single point with band energies (28 atoms, 18 k-points, bands at 10 k-points): 63 s on 16 vCPUs (AMD EPYC).", "r²SCAN single point with independent-particle optics (28 atoms, 36 k-points, 238 bands, k·p interpolation between the k-points): 2.7 min on 4 vCPUs (AMD EPYC).", "r²SCAN single point with independent-particle optics (28 atoms, 36 k-points, 1 k-point for the optics, 81 empty bands): 77 s on 4 vCPUs (AMD EPYC).", "Together these used 33 vCPU-minutes."]}}